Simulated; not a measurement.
{"formula": "AgPO3", "space_group": "P2_1/c", "property": "dielectric response", "method": {"name": "r²SCAN perturbation theory, at 0 K", "program": "dft", "known_error": "In our tests against measurements, in r²SCAN, electronic permittivities under 5, in transition metals' compounds, were typically 10% off (4 crystals), and static ones under 20 were 4% off (85, mostly measured at room temperature)."}, "notes": ["The indices and the reflectance, at normal incidence, hold well below the gap and above the vibrations, and the polarisability is by Clausius and Mossotti's relation. A single permittivity is a mean over directions, and the single index and the reflectance follow from the mean electronic permittivity. The principal indices are listed lowest first, and the birefringence is their spread.", "Tensors have x along a and y in the plane of a and b, and a Born tensor is that of the atom at its site's listed position, with a row for each direction of the field. An element's sites are numbered in the structure's order.", "The listed frequencies are harmonic, at Γ and transverse, with each degenerate set given once. Stability away from Γ wasn't calculated.", "The remaining notes are on the crystal's structure and ground state.", "A crystal with this formula and space group has been made, but this one began from another, predicted structure, and needn't have the same arrangement of atoms.", "r²SCAN puts Cu's and Ag's filled d levels too high, so such a compound's gap is typically 0.8 to 1.5 eV too narrow, and can close."], "caution": "The crystal's structure or ground state is in some doubt; see the notes after the results.", "values": {"static_permittivity": 9.17, "electronic_permittivity": 3.12, "ionic_permittivity": 6.05, "refractive_index": 1.77, "principal_refractive_indices": [1.748, 1.755, 1.799], "birefringence": 0.052, "reflectance_below_the_gap": 0.077, "electronic_polarisability_Å3_per_formula_unit": 6.54, "static_permittivity_tensor": [[7.2, 0, -0.48], [0, 9.88, 0], [-0.48, 0, 10.4]], "electronic_permittivity_tensor": [[3.22, 0, 0.05], [0, 3.05, 0], [0.05, 0, 3.1]], "born_charges_e": [{"site": "Ag", "mean": 1.3, "tensor": [[1.35, -0.2, 0.13], [-0.13, 1.29, -0.08], [0.09, -0.22, 1.26]]}, {"site": "P", "mean": 3.61, "tensor": [[3.42, 0.35, 0.34], [-0.25, 3.74, 0.22], [0.29, -0.15, 3.68]]}, {"site": "O1", "mean": -1.53, "tensor": [[-1.92, -0.24, -0.02], [-0.06, -1.33, 0.1], [-0.24, 0.07, -1.34]]}, {"site": "O2", "mean": -1.83, "tensor": [[-1.36, 0.57, -0.46], [0.73, -2.33, 1.05], [-0.45, 0.89, -1.82]]}, {"site": "O3", "mean": -1.55, "tensor": [[-1.5, 0.14, 0.01], [0.22, -1.38, -0.34], [0.3, -0.49, -1.78]]}], "infrared_active_frequencies_cm-1": [35, 43, 49, 82, 100, 141, 149, 176, 188, 241, 295, 361, 361, 427, 432, 464, 515, 518, 563, 631, 788, 907, 1022, 1037, 1122, 1212, 1221], "permittivity_that_each_adds": [1.27, 0.89, 0.54, 1.36, 0.05, 0.0, 0.28, 0.11, 0.15, 0.0, 0.01, 0.0, 0.04, 0.15, 0.0, 0.47, 0.15, 0.0, 0.01, 0.0, 0.05, 0.17, 0.11, 0.1, 0.0, 0.1, 0.02], "other_optical_frequencies_cm-1": [33, 35, 41, 42, 76, 87, 115, 116, 117, 136, 165, 186, 245, 307, 351, 360, 438, 441, 460, 523, 535, 567, 634, 793, 907, 1030, 1092, 1124, 1221, 1238], "highest_polar_longitudinal_frequency_cm-1": 1269}, "structure": {"cell": {"a": 5.825, "b": 4.278, "c": 11.272, "beta": 109.72}, "sites": [["Ag", "4e", 0.1685, 0.139, 0.4222], ["P", "4e", 0.3563, 0.6277, 0.6709], ["O", "4e", 0.1174, 0.4928, 0.6679], ["O", "4e", 0.4335, 0.6309, 0.2868], ["O", "4e", 0.3842, 0.7256, 0.0565]], "relaxed_in": "r²SCAN", "starting_structure": "a calculated one from the Alexandria database"}, "ground_state": {"method": "r²SCAN", "program": "dft", "energy_above_hull_meV_per_atom": 14, "magnetic_order": "none"}, "notes_on_the_results": {"notes": ["Of the 6.05 that the ions add to the mean permittivity, 1.36 comes from the vibration at 82 cm⁻¹ (kinetic energy 45% Ag, 36% O and 19% P), 1.27 from that at 35 cm⁻¹ (86% Ag) and 0.89 from that at 43 cm⁻¹ (75% Ag and 18% O). The polar vibrations' mean frequency, weighted by what each adds and taken over inverse squares, is 56 cm⁻¹.", "The lowest optical vibration's kinetic energy is 99% Ag, and the highest one's 54% O and 46% P.", "The structure's symmetry forbids piezoelectricity.", "The remaining notes are on the crystal's structure and ground state.", "The crystal's relaxation moved far from the starting structure.", "The crystal lies 14 meV per atom above another structure of this formula, a measured one (COD 2229539) in space group P2_1/c too but with its atoms arranged differently."]}, "run_times": {"this_property": ["r²SCAN DFPT Γ-point phonons, permittivity and Born charges with their ground state (20 atoms, 60 k-points, further k-points of its own for the field's response): 87 s on 16 vCPUs (Intel Xeon)."]}}